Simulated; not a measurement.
{"fragment": "SiHCl3", "formula": "SiHCl3", "covered_by": "O*, 15 in the cell, or 12.1 a nm²", "face": "tetragonal MoSi₂(112)", "about": "Part of a network of reactions for the thermal atomic layer deposition of MoSi2 on itself. The slab was cut from the crystal at rev-vdW-DF2's lattice (a = 3.215, c = 7.867 Å), and is 8.3 Å thick, with its lowest 57% of atoms held and Si outermost. In rev-vdW-DF2 it had the lowest surface energy of 19 endings of 9 low-index faces that aren't polar, each in its smallest cell, at chemical potentials midway between those of the film's equilibria with its two neighbouring solids. In rev-vdW-DF2's tests of this slab with Cl, CO and an adatom, a finer k-mesh than the energies' moved an energy of adsorption by up to 0.02 eV (1.8%), a wider cell (where the site was the same) by 0.03 eV (2.3%), and more held layers by 0.09 eV (7.4%), where the percentages are of those energies' mean size. Its outer atoms shift off their symmetric places, in patterns that lie within 0.02 eV a cell of one another. The film is taken to be this form of the crystal, though it may grow in another, or be amorphous.", "method": "Plane-wave PAW DFT in our DFT code. rev-vdW-DF2 made the structures and vibrations, from starts that learned potentials proposed, and r²SCAN+rVV10, optB88-vdW and RPBE are single points on those structures. optB88-vdW is close kin to rev-vdW-DF2, so their agreement shows little. RPBE has no dispersion, so it binds large fragments too weakly, to the slab and to each other. A star marks what is adsorbed. Energies are electronic, with no zero-point energy unless they say so. PET-MAD ran with D3 dispersion. The slab is Mo24Si60, with its lowest 48 atoms held, in a cell of 1.24 nm² by 27.5 Å, with a dipole correction. Its k-mesh is 2×2 shifted for structures and 3×3 for energies, which are extrapolated from a Gaussian smearing of 0.2 eV. Each energy had a search for lower electronic states. rev-vdW-DF2's also tested for a magnet, and the other methods have spin only where it found one. In a bond or a structure the slab's atoms are marked (s) and the layer's (l), and z is from the slab's highest atom under the layer alone. Atoms count as bonded within 1.22 times the sum of their covalent radii plus 0.1 Å, and hollows of different stacking aren't told apart. Wavenumbers are with the slab held still, so by the reduced mass the stretch of a bond to one of its atoms is too low, by up to about half where that atom is much the lighter. The layer is held still too, so the stretch of a heavy atom's bond to one of its light atoms can be several times too low. The layer's copies are spectators, and whatever the equation names is added to them. Every structure has that same count, which stay whole on the slab but are arranged anew, and its energy is taken against the layer alone, as its own search arranged it, which needn't be the lowest way. What is added can squeeze the spectators into the rest of a small cell, which can cost more than on a wide face at this coverage. Only a metal atom that is added, bare or in a complex, may bond to spectators, and not if one of its ligands is their like. Any other bond to one counts as another species, and so as another step. Whether such a layer would form, or last at a process's temperature, isn't tested here.", "the_layer_alone_in_rev-vdW-DF2": {"copies_by_their_bonds": {"O to 2 Si": 9, "O to 1 Mo and 2 Si": 6}, "it_rebuilds_the_face": "It moves atoms of the slab by up to about 1.5 Å."}, "known_errors": ["Against 9 binding energies of H, O and small molecules on Ru, Rh and Ir, derived from measurements, the mean absolute error was 0.33 eV (29% of the mean size) in rev-vdW-DF2, 0.49 (43%) in r²SCAN+rVV10, 0.33 (29%) in optB88-vdW and 0.29 (25%) in RPBE. In rev-vdW-DF2, all of them were too strong. RPBE's error is mostly that of NH₃ and two alkanes, which it binds too weakly or not at all. In rev-vdW-DF2, 7 differences between them of over 0.2 eV (0.61 on average) were 25% off, and 100% had the right sign. So rev-vdW-DF2 missed our pass mark (0.2 eV and 25%, with differences under 50% off and 85% right in sign). Trends between faces are barely tested. No measured case had a halogen, a precursor or a large ligand, or was on Mo or a compound.", "That check is of clean faces. Among spectators only two values were checked, water's binding among O on Ru and CO's barrier to burning among O on Rh (with 0.44 of a layer, against the measured 0.5), and the mean absolute error was 0.18 eV (20% of the mean size) in rev-vdW-DF2, 0.33 (37%) in r²SCAN+rVV10, 0.18 (21%) in optB88-vdW and 0.27 (30%) in RPBE. These are too few for a pass.", "A lower arrangement may exist. A fragment that is no step's reactant has seldom had such a start.", "Of 161 random states and tops on covered faces, a search twice as long from another seed found one lower by over 0.1 eV for 29 (18%), by 1.12 eV at most, and only a higher one for 25. It found one for 1 of the 2 that had none.", "In 14 random cases with no spin in the narrower cells, VASP's r²SCAN+rVV10 gave the saddles' heights over their two ends within 0.008 eV of this program's on average (1.0% of their mean size), and 0.04 eV at worst."], "search": "The learned potential PET-MAD relaxed 56 starts, and then 32 changes to the lowest. The starts brought the free molecule down onto the layer or into a hole in it, or took its poses from the clean face, so a lower form may lie behind a barrier. Some were set aside, as one of the slab's atoms left its site (3 starts); it bonded to a spectator (1 start). Another learned potential relaxed the lowest again. DFT relaxed 6 of the proposed structures.", "reaction": "SiHCl3(g) → SiHCl3*", "its_energy_eV": {"covered": {"rev-vdW-DF2": -0.52, "r²SCAN+rVV10": -0.56, "optB88-vdW": -0.66, "RPBE": 0.27, "range": "0.93 eV, 185% of their mean size (0.14 eV without RPBE)", "signs": "differ, but only by RPBE's"}, "clean": {"rev-vdW-DF2": -0.4, "r²SCAN+rVV10": -0.41, "optB88-vdW": -0.5, "RPBE": 0.22}}, "rise_from_the_clean_face_eV": {"rev-vdW-DF2": -0.12, "r²SCAN+rVV10": -0.15, "optB88-vdW": -0.16, "RPBE": 0.04, "range": "0.20 eV, 170% of their mean size (0.04 eV without RPBE)", "signs": "differ, but only by RPBE's"}, "in_rev-vdW-DF2": {"bonded": "Cl to 1 Si", "bonded_on_the_clean_face": "no bond to the slab", "bonds_to_the_slab_Å": {"Cl4–Si(s)": [2.69]}, "own_bonds_Å": {"Cl1–Si2": 2.03, "Si2–H3": 1.47, "Si2–Cl4": 2.1, "Si2–Cl5": 2.04}, "bader_charge_e": 0.07, "bader_charges_e": {"Cl1": -0.71, "Si2": 2.79, "H3": -0.59, "Cl4": -0.7, "Cl5": -0.72}, "work_function_eV": {"the_layer_alone": 5.82, "with_it": 5.29}, "wavenumbers_cm-1": "22 30 42 52 62 94 172 181 233 453 531 585 738 774 2262", "to_the_nearest_spectators_Å": ["Si2–O(l) 3.08", "Cl4–O(l) 3.11", "Cl4–O(l) 3.37"], "structure_Å": "Cl1 0.00 0.00 2.60; Si2 -1.65 0.80 3.48; H3 -2.80 -0.13 3.46; Cl4 -2.17 2.56 2.47; Cl5 -1.22 1.37 5.38; Si(s) -3.03 1.60 0.10; O(l) -2.83 0.08 0.72; O(l) -4.58 1.92 0.60; O(l) 0.23 3.81 0.47"}, "notes": ["SiHCl3* is bound differently on the clean face (no bond to the slab), so the two faces' values are of unlike states."], "notes_on_the_results": {"doubts": ["SiHCl3*, with the layer, moves an atom of the slab by about 1.45 Å, so it doesn't simply lie on the face as that was cut."]}, "run_times": ["a search for a fragment's layers with the learned potential PET-MAD (105 atoms): 2,355 s on 16 vCPUs (AMD EPYC).", "anneals by molecular dynamics, and relaxations with a learned potential, and not DFT (99 atoms): 109 s on one shared H100.", "relaxations with a learned potential, and not DFT, 2 runs (99 to 104 atoms): 1 to 2 s each on one shared H100.", "rev-vdW-DF2 relaxation of a slab in our DFT code, 11 runs (99 to 104 atoms): 56 to 274 s each on 16 vCPUs (AMD EPYC, Intel Xeon).", "rev-vdW-DF2 single point on a slab in our DFT code, with a search for lower electronic states, 4 runs (99 to 104 atoms): 34 to 675 s each on 16 vCPUs (AMD EPYC, Intel Xeon).", "a search for a fragment's poses with the learned potential PET-MAD (89 atoms): 430 s on 16 vCPUs (AMD EPYC).", "a search for a fragment's poses among spectators with the learned potential PET-MAD (104 atoms): 428 s on 16 vCPUs (AMD EPYC).", "r²SCAN+rVV10 single point on a slab in our DFT code, with a search for lower electronic states, 2 runs (99 to 104 atoms): 184 to 278 s each on 16 vCPUs (AMD EPYC).", "optB88-vdW single point on a slab in our DFT code, with a search for lower electronic states, 2 runs (99 to 104 atoms): 40 to 73 s each on 16 vCPUs (AMD EPYC).", "RPBE single point on a slab in our DFT code, with a search for lower electronic states, 2 runs (99 to 104 atoms): 35 to 50 s each on 16 vCPUs (AMD EPYC).", "rev-vdW-DF2 force constants of an adsorbate by finite differences in our DFT code (104 atoms): 403 s on 16 vCPUs (AMD EPYC)."]}